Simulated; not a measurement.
{"formula": "Pb2SCl2", "space_group": "P-3m1", "property": "refractive index and optical absorption", "method": {"name": "r²SCAN with spin–orbit coupling, by independent particles, with the shift that would give HSE06's gap without the coupling, and without excitons, local fields or phonons", "program": "dft", "known_error": "In our tests it missed 15 measured gaps of compounds of Tl, Pb or Bi by 0.4 eV on average, mostly too low, and eight refractive indices were 4% too high."}, "notes": ["Each transition is smeared by 0.1 eV, which limits how well an onset is placed.", "Local fields would lower the index and the absorption most for light polarised perpendicular to its layers. In our tests on four layered semiconductors, that index less the one within the layers was 0.2 to 0.6 too high, so a large birefringence may be half the real one, and a small one many times too small or of the wrong sign.", "In our tests on five halides of Tl or Pb, HSE06's gap with the coupling was 0.4 to 1.0 eV narrower than the measured one.", "The remaining notes are on the crystal's structure and ground state.", "Without spin–orbit coupling, the gap in r²SCAN+rVV10 of a compound of Pb, Bi or Po can be far wider than the real one, as it is in PbTe and Bi₂Te₃.", "With spin–orbit coupling a gap in r²SCAN+rVV10 is usually too narrow, so it needn't be nearer the real one than the gap without."], "caution": "Some of these results are doubtful; see the notes after them.", "values": {"refractive_index_at_long_wavelengths": 2.63, "electronic_permittivity": 6.9, "refractive_index_at_589_nm": 2.95, "refractive_index_at_589_nm_by_polarisation": {"across c": 3.03, "along c": 2.79}, "birefringence_at_long_wavelengths": 0.158, "birefringence_at_589_nm": 0.24, "abbe_number": null, "onset_of_direct_absorption_at_1_per_μm_eV": 1.94, "onset_above_band_gap_eV": 0.1, "onset_of_direct_absorption_at_10_per_μm_eV": 2.86, "direct_absorption_at_589_nm_per_μm": 1.8, "efficiency_of_an_ideal_solar_cell_0.5_μm_thick_by_direct_absorption_percent": 21.7}, "structure": {"cell": {"a": 4.29, "c": 8.957}, "sites": [["Pb", "2d", "1/3", "2/3", 0.1892], ["S", "1a", 0, 0, 0], ["Cl", "2d", "1/3", "2/3", 0.6443]], "relaxed_in": "r²SCAN+rVV10", "starting_structure": "a calculated one from the Alexandria database"}, "ground_state": {"method": "r²SCAN+rVV10", "program": "dft", "energy_above_hull_meV_per_atom": 65, "magnetic_order": "none"}, "notes_on_the_results": {"notes": ["Every transition is moved up by 0.35 eV, which without the coupling would make the least direct gap 2.33 eV, as in HSE06. The coupling narrows r²SCAN's least direct gap by 0.48 eV, to 1.49 eV, which the shift makes 1.84 eV. It narrows r²SCAN's band gap by 0.48 eV, and the same change turns the 2.33 eV in HSE06 into 1.84 eV.", "The absorption at 589 nm is rough: near that height above the edge, a sum on this k-mesh without the coupling is up to 20% off the converged absorption. The absorption that is given below without the coupling is the converged one.", "Some polarisation reaches 1 per μm at 1.92 eV, and at 2.03 eV all of them do, a spread of 0.10 eV. By axis, it is first reached at 1.92 eV across c and 2.03 eV along c.", "Up to 9 eV, the mean ε₂, smoothed by 0.1 eV, has peaks of 14 at 4.3 eV and 11 at 5.0 eV.", "Light of 589 nm lies above the direct gap, so the index there is the real part of a complex one, which we haven't tested and which can change fast with the wavelength. The mean index rises by 0.2656 from 656 to 486 nm, for an Abbe number of 7.4, which doesn't count, since the crystal absorbs at or near those wavelengths.", "Sunlight (AM1.5G) offers 18.5 mA/cm² above the band gap of 1.84 eV, of which a film 500 nm thick on a mirror, with no reflection at its front, absorbs 15.3. With only the radiative loss of a perfect absorber with that gap, a film's efficiency would be 21.7%.", "Without the coupling, by the same functional and shift, absorption would reach 1 per μm at 2.98 eV, which is 0.65 eV above its band gap of 2.33 eV; the spread between polarisations would be 0.62 eV; the index at 589 nm would be 2.72; a film's efficiency would be 8.1%.", "The remaining notes are on the crystal's structure and ground state.", "The crystal's relaxation moved far from the starting structure.", "The crystal's relaxation began in space group C2/m with 5 atoms in the primitive cell, and ended within 0.03 Å of the higher symmetry of space group P-3m1."]}, "run_times": {"this_property": ["r²SCAN single point, 2 runs (5 atoms): 5 s (64 k-points) and 11 s (288 k-points) on 4 vCPUs (Intel Xeon).", "r²SCAN single point with band energies, 2 runs (5 atoms, 64 k-points): 7 s (bands at 5 k-points) and 19 s (bands at 127 k-points) on 4 vCPUs (Intel Xeon).", "HSE06 single point with band energies (5 atoms, 81 k-points, bands at 6 k-points): 12 s on 16 vCPUs (Intel Xeon).", "r²SCAN+SOC single point with band energies (5 atoms, 64 k-points, with a search for the band edges over many further k-points): 8 s on 16 vCPUs (Intel Xeon).", "r²SCAN+SOC single point with independent-particle optics (5 atoms, 180 k-points, 4,860-point k-mesh for the optics, 52 empty bands): 19 min on 16 vCPUs (Intel Xeon).", "r²SCAN single point with independent-particle optics (5 atoms, 180 k-points, 4,860-point k-mesh for the optics, 26 empty bands): 90 s on 16 vCPUs (Intel Xeon).", "r²SCAN single point with independent-particle optics (5 atoms, 120 k-points, 26 empty bands, k·p interpolation between the k-points): 4.0 min on 4 vCPUs (Intel Xeon).", "Together these used 6.0 vCPU-hours."]}}